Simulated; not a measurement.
{"formula": "NbPd15Sn4", "space_group": "P4/mmm", "property": "Mössbauer parameters", "of": {"nucleus": "119Sn"}, "method": {"name": "r²SCAN", "program": "dft", "known_error": "In our tests its isomer shifts missed 27 measured ones by 0.12 mm/s on average, and its splittings were typically a quarter off, and too large for tin(II)."}, "notes": ["The parameters are for atoms at rest. Velocities are for the γ ray of 23.87 keV. The splitting has the sign of eQVzz, for the excited level's tabulated quadrupole moment Q of −132 mb (Stone, IAEA, INDC(NDS)-0833, 2021). A site's number counts its element's sites in the structure's order.", "The isomer shift is against CaSnO₃ or SnO₂, from the density at the nucleus by a straight line that is fitted to the measured shifts of 27 sites. How well it ranks similar crystals hasn't been tested.", "Spin–orbit coupling is left out, which can move the gradients at and beside Sn. In our tests it moved some heavy elements' by next to nothing, and Bi's in Bi₂Se₃ by over half."], "caution": "Some of these results are doubtful; see the notes after them.", "structure": {"cell": {"a": 3.986, "c": 19.978}, "sites": [["Nb", "1a", 0, 0, 0], ["Pd", "1c", 0.5, 0.5, 0], ["Pd", "2e", 0, 0.5, 0.5], ["Pd", "2h", 0.5, 0.5, 0.1961], ["Pd", "2h", 0.5, 0.5, 0.3987], ["Pd", "4i", 0, 0.5, 0.0947], ["Pd", "4i", 0, 0.5, 0.2985], ["Sn", "2g", 0, 0, 0.2013], ["Sn", "2g", 0, 0, 0.4004]], "relaxed_in": "r²SCAN", "starting_structure": "a calculated one from the Alexandria database"}, "values": {"sites": {"Sn1": {"isomer_shift_mm_per_s": 1.67, "quadrupole_splitting_mm_per_s": -0.08, "Vzz_1e21_V_per_m2": 0.97, "asymmetry": 0, "Vzz_axis": "along c"}, "Sn2": {"isomer_shift_mm_per_s": 1.69, "quadrupole_splitting_mm_per_s": null}}, "mean_isomer_shift_mm_per_s": 1.68}, "ground_state": {"method": "r²SCAN", "program": "dft", "energy_above_hull_meV_per_atom": 0, "magnetic_order": "none"}, "notes_on_the_results": {"notes": ["At Sn1, a coarser mesh of k-points changes the quadrupole splitting by 0.01 mm/s.", "At Sn2 the calculation gives a quadrupole splitting of 0.00 mm/s, from Vzz = −0.014 along c and η = 0 (a coarser mesh of k-points changes it by 0.01 mm/s), with Vzz in 10²¹ V/m². The mesh changes the quadrupole splitting by more than its size, so it isn't given as a value.", "By Löwdin's projections, Sn1's valence shell holds 1.42 s and 2.56 p electrons, of which the p orbital along the axis of Vzz holds 0.86 electrons, and the two across it 0.85 each on average; Sn2's valence shell holds 1.42 s and 2.50 p electrons, of which the p orbital along the axis of Vzz holds 0.84 electrons, and the two across it 0.83 each on average. These counts move charge from anions to cations, so they compare only between sites with like neighbours, and to about 0.03 electron. In our tests an imbalance of under 0.2 electron followed the gradient poorly. In a few test crystals an s electron was worth about +3.6 mm/s of shift, and a p electron −0.4."]}, "run_times": {"this_property": ["r²SCAN single point with electric field gradients, 2 runs (20 atoms): 14 s (324 k-points) and 25 s (576 k-points) on 16 vCPUs (Intel Xeon).", "r²SCAN single point (20 atoms, 676 k-points): 38 s on 16 vCPUs (Intel Xeon).", "Together these used 21 vCPU-minutes."]}}